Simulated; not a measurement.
{"formula": "YAuGe", "space_group": "P6_3mc", "property": "relaxed structure and ground state", "method": {"name": "r²SCAN+rVV10", "program": "dft", "spin_orbit_shift_from": {"band gap": "r²SCAN+rVV10+SOC", "formation energy": "r²SCAN+rVV10+SOC"}, "in_general": "The crystal is relaxed with density functional theory in a plane-wave PAW code, using r²SCAN+rVV10, with spin. That is r²SCAN, a meta-GGA functional, with the nonlocal rVV10 term for dispersion forces. DFT starts from a learned potential's guess (PET-MAD or PET-OMat) where that lies near the starting structure, and from the starting structure too where the guess goes far. A few collinear magnetic orders are tried wherever a moment survives, and the relaxation keeps the starting symmetry unless such an order lowers it. All this is at 0 K, for perfectly ordered crystals, without zero-point energy, spin–orbit coupling or a Hubbard U."}, "values": {"volume_Å3_per_atom": 20.64, "density_g_per_cm3": 9.61, "formation_energy_eV_per_atom": -0.927, "cohesive_energy_eV_per_atom": 5.0, "band_gap_eV": 0.0, "formation_energy_with_spin_orbit_eV_per_atom": -0.949, "band_gap_with_spin_orbit_eV": 0.0, "magnetic_order": "none"}, "structure": {"cell": {"a": 4.412, "c": 7.349}, "sites": [["Y", "2a", 0, 0, 0], ["Au", "2b", "1/3", "2/3", 0.2157], ["Ge", "2b", "1/3", "2/3", 0.7915]], "relaxed_in": "r²SCAN+rVV10", "starting_structure": "a measured one from the Crystallography Open Database", "before_relaxation": {"space_group": "P6_3mc", "cell": {"a": 4.41, "c": 7.309}, "sites": [["Y", "2a", 0, 0, 0], ["Au", "2b", "1/3", "2/3", 0.2159], ["Ge", "2b", "1/3", "2/3", 0.7909]]}}, "measured": ["Measured at an unlisted temperature: a = 4.410 Å and c = 7.309 Å (Schnelle et al., Journal of Physics Condensed Matter, 1997; COD 1510171). The relaxed volume is 0.6% larger. In the measured cell, the relaxed fractional coordinates put every atom within 0.01 Å of its measured place."], "notes_on_the_results": {"notes": ["Relaxed YAuGe: space group P6_3mc, 6 atoms in the primitive cell, 20.64 Å³ per atom, 9.61 g/cm³", "Neighbours: Y has 6 Ge (3 at 2.97 and 3 at 3.33 Å), 6 Au (3 at 3.00 and 3 at 3.29 Å) and 2 Y at 3.67 Å. Au has 4 Ge (3 at 2.61 and 1 at 3.12 Å) and 6 Y (3 at 3.00 and 3 at 3.29 Å). Ge has 4 Au (3 at 2.61 and 1 at 3.12 Å) and 6 Y (3 at 2.97 and 3 at 3.33 Å).", "Formation energy: −0.927 eV per atom, from hcp Y (space group P6_3/mmc, ferromagnetic in r²SCAN+rVV10, unlike the real metal; the moments lower it by about 40 meV per atom), fcc Au (space group Fm-3m) and Ge (space group Fd-3m).", "Magnetism: no moments. No lower state came from starting with parallel spins.", "Band gap (r²SCAN+rVV10): none, as the valence and conduction bands overlap, by at least 0.34 eV. The density of states at the Fermi level, averaged over about 0.1 eV, is 0.13 per eV per atom.", "Band gap in r²SCAN+rVV10, with spin–orbit coupling: none, as the valence and conduction bands overlap by at least 0.31 eV. Without it there is none, as they overlap by at least 0.34 eV. The two overlaps come from different k-points, so a change in them needn't all be the coupling's. The coupling hardly changes the density of states at the Fermi level.", "In r²SCAN+rVV10 the coupling lowers the formation energy by 0.022 eV per atom, to −0.949."]}, "run_times": {"this_calculation": ["r²SCAN+rVV10 single point, 5 runs (6 atoms): from 9 s (320 k-points, light settings) to 17 s (847 k-points) on 4 vCPUs (Intel Xeon), summing to 73 s.", "r²SCAN+rVV10 relaxation (6 atoms, 405 k-points, 6 steps): 24 s on 4 vCPUs (Intel Xeon).", "r²SCAN+rVV10 single point with band energies, 2 runs (6 atoms, 486 k-points): 12 s (bands at 13 k-points) and 35 s (bands at 155 k-points) on 4 vCPUs (Intel Xeon).", "r²SCAN+rVV10 single point with band energies (6 atoms, 486 k-points, bands at 470 k-points): 10 s on 16 vCPUs (AMD EPYC).", "r²SCAN+rVV10 single point with density of states (6 atoms, 196 k-points, 1,568-point k-mesh for the density of states): 22 s on 4 vCPUs (Intel Xeon).", "r²SCAN+rVV10+SOC single point with density of states (6 atoms, 196 k-points, 1,568-point k-mesh for the density of states): 15 s on 16 vCPUs (AMD EPYC).", "r²SCAN+rVV10+SOC single point with band energies (6 atoms, 196 k-points, bands at 9 k-points): 50 s on 4 vCPUs (Intel Xeon).", "Together these used 21 vCPU-minutes."]}}